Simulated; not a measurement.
{"formula": "BaWO4", "space_group": "I4_1/a", "property": "point defect", "of": {"defect": "C on O's site"}, "method": {"name": "r²SCAN supercell at one k-point, searched from several starting structures in PBEsol, corrected for its size, and set against HSE06's band edges", "program": "VASP 6.6.1, with our DFT code for the band edges and the permittivity, and pydefect 0.10.1 for the correction", "known_error": "Twenty-four acceptors' levels were 0.26 eV from measured ones on average, and mostly too deep; formation energies were 0.5 eV off for Schottky and Frenkel pairs, nearly all in halides, and a like calculation of neutral oxygen vacancies was 0.8 eV off."}, "notes": ["The band edges are HSE06's, by our DFT code, 6.3 eV apart. Aligned by the mean electrostatic potential, HSE06's valence-band top lies 0.71 eV below r²SCAN's, and its conduction-band bottom 0.42 eV above r²SCAN's, whose gap is 5.19 eV with the supercell's settings. These values leave out spin–orbit coupling, which narrows the ground state's gap by 0.05 eV. Unless it is said below, a deep level stays put while those edges move, so its depth changes by that edge's shift.", "Only the nearest neighbours are listed, so longer bonds may be left out.", "The remaining notes are on the crystal's structure and ground state.", "In a wide-gap oxide of Ti, V, Nb, Ta, Mo or W, the gap in r²SCAN is typically 0 to 15% below the measured edge of absorption, by our tests."], "caution": "Some of these results are doubtful; see the notes after them.", "structure": {"origin_choice": 2, "cell": {"a": 5.644, "c": 12.683}, "sites": [["Ba", "4a", 0, 0.25, 0.125], ["W", "4b", 0, 0.25, 0.625], ["O", "16f", 0.125, 0.0197, 0.7036]], "relaxed_in": "r²SCAN", "starting_structure": "a calculated one from the Materials Project"}, "values": {"stable_charges": null, "transition_levels": null, "formation_energy_with_fermi_level_at_valence_band_top_eV": null, "formation_energy_with_fermi_level_in_mid_gap_eV": null}, "ground_state": {"method": "r²SCAN", "program": "our DFT code", "energy_above_hull_meV_per_atom": 0, "magnetic_order": "none"}, "notes_on_the_results": {"notes": ["Charges from +4 to −2 were calculated, in a supercell of 60 atoms whose images lie 10.9 Å apart. There, at one mean-value k-point, away from Γ, VASP relaxed 21 defect structures with PBEsol, and then, with r²SCAN, the best at each charge that the defect held. A relaxation stops, often at its first step in the second functional, once it is predicted to gain under 4 meV more in the first or 8 meV in the second, and that gain is counted. One that runs out of steps may have up to 50 meV left. The size correction (after Kumagai and Oba) uses a static permittivity of 7.6 to 9.2 by axis. Of two sites it is on the one that is lowest at a charge of −2, by 0.01 eV in PBEsol. Its other charges were started only there, and on another site its levels may differ.", "The defect's levels aren't settled, since at a charge of +4 the whole cell rearranged. Started from the same rearrangement, the perfect supercell gains nothing that matters in PBEsol, so the rearrangement is the defect's own, and reaches too far for this cell.", "The study goes on without counting those runs of the defect, so none of the numbers below is settled. That leaves no calculated state at a charge of +4, though one there may be stable. It may lie far lower, so any formation energy below may be far too high, and any charge beyond those that were calculated is a guess. As the Fermi level rises through the gap, the defect's charge goes from +3 to +2, then +1, then 0, then −1, then −2. (+3/+2) lies 2.34 eV above the valence-band top and 3.97 eV below the conduction-band bottom. (+2/+1) lies 2.72 eV above the valence-band top and 3.60 eV below the conduction-band bottom. (+1/0) lies 3.24 eV above the valence-band top and 3.07 eV below the conduction-band bottom. (0/−1) lies 4.02 eV above the valence-band top and 2.29 eV below the conduction-band bottom. (−1/−2) lies 4.42 eV above the valence-band top and 1.90 eV below the conduction-band bottom.", "At a charge of −2, it has 2 W at 1.86 to 2.23 Å, where O had 1 W at 1.78 Å, and lies 0.7 Å off the site. At a charge of −1, with one unpaired electron and 50% of the atoms' spin on one C, it has 1 W at 1.91 Å, where O had 1 W at 1.78 Å, and lies 0.7 Å off the site. At a charge of 0, it has 1 O at 1.53 Å and 1 W at 1.96 Å, where O had 1 W at 1.78 Å, and lies 1.3 Å off the site. At a charge of +1, with one unpaired electron and 61% of the atoms' spin on one C and one O, it has 1 O at 1.40 Å, where O had 1 W at 1.78 Å (of which 1 W is now 2.04 Å away), and lies 1.4 Å off the site. At a charge of +2, it has 1 O at 1.28 Å, where O had 1 W at 1.78 Å (of which 1 W is now 2.08 Å away), and lies 1.5 Å off the site, and one W atom has moved 0.9 Å away from the defect's site.", "Formation energy, not settled: 4.57 eV with the Fermi level in mid-gap (−3.66 eV at the valence-band top and 0.46 eV at the conduction-band bottom), under the conditions of growth that favour the defect most, with chemical potentials, counted from the elements at 0 K, of 0.00 eV for C and −3.51 eV for O, in equilibrium with elemental C, solid Ba₃W₂O₉ from the Materials Project and solid WC from the Materials Project. Where the energy is below zero, the defect would form until it had moved the Fermi level.", "At a charge of 0 the defect can capture a hole from the valence-band top, which frees 3.24 eV. Its luminescence isn't settled, since its levels aren't, so these numbers are only for information. The atoms then move, by 3.3 amu^½ Å in mass-weighted distance, and give 0.87 eV to phonons, so the emission peaks at 2.37 eV. Of that relaxation, 0.34 eV is the correction for the cell's size, mostly for the ions' polarisation beyond it. The motion and its forces are only those within the cell. By the forces that set off that motion, the phonons' mean energy is 74 meV, and so the Huang–Rhys factor is 12. That makes the band 0.60 eV wide at half its height in the cold, and 0.63 eV at 300 K. The two states' parabolas cross 1.6 eV up, which is the classical barrier to capture without light. Any error in HSE06's gap passes into these energies.", "At a charge of +4 and +3 at least one starting structure didn't settle, or rearranged the whole cell, and is left out.", "These further numbers aren't settled. A state at a charge of +4 isn't counted, since the whole cell rearranged. If it is counted, then by r²SCAN's own states, at +4, +3, +2, +1, 0, −1 and −2, (+4/+2) lies 2.45 eV above the valence-band top.", "The remaining notes are on the crystal's structure and ground state.", "The crystal's relaxation began in space group C2/c with 12 atoms in the primitive cell, and ended within 0.03 Å of the higher symmetry of space group I4_1/a."]}, "run_times": {"this_property": ["Our DFT code, r²SCAN single point, 2 runs (12 atoms): 8 s (45 k-points) and 17 s (180 k-points) on 4 vCPUs (AMD EPYC).", "Our DFT code, HSE06 single point with band energies (12 atoms, 32 k-points, bands at 6 k-points): 72 s on 16 vCPUs (AMD EPYC).", "Our DFT code, r²SCAN single point with band energies (12 atoms, 112 k-points, bands at 4 k-points): 10 s on 4 vCPUs (AMD EPYC).", "Our DFT code, r²SCAN DFPT Γ-point phonons, permittivity and Born charges with their ground state (12 atoms, 45 k-points, further k-points of its own for the field's response): 12 s on 16 vCPUs (AMD EPYC).", "pydefect, finite-size charge corrections, 26 runs: 1 to 3 s each on 4 vCPUs (AMD EPYC), summing to 55 s.", "Its runs, timed or not, include those on the perfect crystal, and any on an element, but not those behind its hull of competing phases."]}}